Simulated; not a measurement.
{"formula": "SrThS3", "space_group": "Pnma", "property": "band gap", "method": {"name": "HSE06, without phonons or spin–orbit coupling, but for the values that name the coupling", "program": "dft", "known_error": "In our tests on 150 semiconductors to which it gave 1 to 4 eV, HSE06 missed the measured gap by 0.3 eV on average, and was up to about 1 eV too narrow in ionic ones."}, "notes": ["The change that spin–orbit coupling makes to the gap is from HSE06 made self-consistent with it."], "structure": {"cell": {"a": 7.587, "b": 4.199, "c": 15.846}, "sites": [["Sr", "4c", 0.1297, 0.25, 0.2081], ["Th", "4c", 0.2597, 0.25, 0.9551], ["S", "4c", 0.013, 0.25, 0.4037], ["S", "4c", 0.1612, 0.25, 0.7883], ["S", "4c", 0.3706, 0.25, 0.5566]], "relaxed_in": "r²SCAN+rVV10", "starting_structure": "a calculated one from the Alexandria database"}, "values": {"band_gap_eV": 2.84, "gap_type": "direct", "valence_top_at": "Γ", "conduction_bottom_at": "Γ", "least_direct_gap_eV": 2.84, "band_gap_with_spin_orbit_eV": 2.82, "least_direct_gap_with_spin_orbit_eV": 2.82}, "ground_state": {"method": "r²SCAN+rVV10", "program": "dft", "energy_above_hull_meV_per_atom": 25, "band_gap_eV": 2.35, "band_gap_with_spin_orbit_eV": 2.34, "magnetic_order": "none"}, "run_times": {"this_property": ["HSE06 single point with band energies (20 atoms, 30 k-points, bands at 6 k-points): 37 s on 32 vCPUs (Intel Xeon).", "HSE06 single point (20 atoms, 8 k-points): 18 s on 16 vCPUs (Intel Xeon).", "HSE06+SOC single point (20 atoms, 8 k-points): 1.8 min on 16 vCPUs (Intel Xeon).", "Together these used 53 vCPU-minutes."]}}